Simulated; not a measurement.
{"formula": "Ti6RhSb2", "space_group": "P-62m", "property": "Mössbauer parameters", "of": {"nucleus": "121Sb"}, "method": {"name": "r²SCAN", "program": "dft", "known_error": "In our tests its isomer shifts missed 16 measured ones by 0.5 mm/s on average, and its quadrupole couplings missed 83 measured ones of various elements, three of them Sb's, by 10% in the median."}, "notes": ["The parameters are for atoms at rest. Velocities are for the γ ray of 37.13 keV. The coupling is eQVzz, for the ground level's tabulated quadrupole moment Q of −543 mb (Stone, IAEA, INDC(NDS)-0833, 2021).", "The isomer shift is against InSb, from the density at the nucleus by a straight line that is fitted to the measured shifts of 16 sites. In our tests that line put InSb itself at +0.47 mm/s, and not at zero. How well it ranks similar crystals hasn't been tested.", "Spin–orbit coupling is left out, which can move the gradients at and beside Sb. In our tests it moved some heavy elements' by next to nothing, and Bi's in Bi₂Se₃ by over half."], "structure": {"cell": {"a": 7.37, "c": 3.418}, "sites": [["Ti", "3f", 0.3993, 0, 0], ["Ti", "3g", 0.7506, 0, 0.5], ["Rh", "1a", 0, 0, 0], ["Sb", "2d", "1/3", "2/3", 0.5]], "relaxed_in": "r²SCAN", "starting_structure": "a calculated one from the Open Quantum Materials Database"}, "values": {"sites": {"Sb": {"isomer_shift_mm_per_s": 2.09, "quadrupole_coupling_mm_per_s": -2.62, "Vzz_1e21_V_per_m2": 5.98, "asymmetry": 0, "Vzz_axis": "along c"}}}, "ground_state": {"method": "r²SCAN", "program": "dft", "energy_above_hull_meV_per_atom": 50, "magnetic_order": "none"}, "notes_on_the_results": {"notes": ["By Löwdin's projections, Sb's valence shell holds 1.53 s and 3.88 p electrons, of which the p orbital along the axis of Vzz holds 1.23 electrons, and the two across it 1.32 each on average. These counts move charge from anions to cations, so they compare only between sites with like neighbours, and to about 0.03 electron. In our tests an imbalance of under 0.2 electron followed the gradient poorly. In a few test crystals an s electron was worth about −19 mm/s of shift, and a p electron +1."]}, "run_times": {"this_property": ["r²SCAN single point with electric field gradients (9 atoms, 2,904 k-points): 18 s on 16 vCPUs (AMD EPYC).", "r²SCAN single point with electric field gradients (9 atoms, 1,539 k-points): 35 s on 4 vCPUs (AMD EPYC).", "r²SCAN single point (9 atoms, 735 k-points): 29 s on 4 vCPUs (AMD EPYC).", "Together these used 9.1 vCPU-minutes."]}}